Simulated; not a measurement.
{"formula": "La6MoO12", "space_group": "R-3", "property": "point defect", "of": {"defect": "Nb on Mo's site"}, "method": {"name": "DD-RSH-CAM supercell at one k-point, with the atoms held where r²SCAN left them after a search in PBEsol, and corrected for its size", "program": "VASP 6.6.1, with our DFT code for the band gap and the permittivities, and pydefect 0.10.1 for the correction", "known_error": "Four deep acceptors' levels were 0.4 to 1.2 eV deeper than measured."}, "notes": ["Charges from +1 to −1 were calculated, in a supercell of 57 atoms whose images lie 9.9 Å apart. There, at one mean-value k-point, away from Γ, VASP relaxed nine defect structures with PBEsol, and then, with r²SCAN, the best at each charge that the defect held. A relaxation stops, often at its first step in the second functional, once it is predicted to gain under 4 meV more in the first or 8 meV in the second, and that gain is counted. One that runs out of steps may have up to 50 meV left. The size correction (after Kumagai and Oba) uses a static permittivity of 22 to 36 by axis.", "Where Nb has a partly filled d or f shell, its levels are less sure, since its structures and spins come from semilocal functionals, and a hybrid too can misplace such a shell.", "This Nb has no valence electron left to give once the defect's charge is −1, so at +1 the further holes are on the host's atoms. Only the nearest neighbours are listed, so longer bonds may be left out.", "The remaining notes are on the crystal's structure and ground state.", "The gap in r²SCAN is typically 20 to 30% too narrow, by our tests."], "caution": "Some of these results are doubtful; see the notes after them.", "structure": {"cell": {"a": 10.294, "c": 9.939}, "sites": [["La", "18f", 0.0482, 0.2566, 0.6486], ["Mo", "3a", 0, 0, 0], ["O", "18f", 0.0375, 0.2277, 0.4046], ["O", "18f", 0.0403, 0.1754, 0.8939]], "relaxed_in": "r²SCAN", "starting_structure": "a calculated one from the Alexandria database"}, "values": {"host_band_gap_eV": 4.7, "stable_charges": null, "transition_levels": [{"charges": "+1/-1", "above_valence_band_eV": null, "below_conduction_band_eV": null}]}, "ground_state": {"method": "r²SCAN", "program": "our DFT code", "energy_above_hull_meV_per_atom": 8, "magnetic_order": "none"}, "notes_on_the_results": {"notes": ["VASP then ran DD-RSH-CAM on three of the defect's structures and on the perfect cell, with the atoms held. Those are the states that were stable in r²SCAN or might become so, with any other spin that lay lowest in PBEsol but that neither of the two could hold, and the hybrid hasn't tested any other charge. The valence-band top is the perfect cell's highest level, moved by r²SCAN's step from its k-point to the true top, and the gap of 4.7 eV is DD-RSH-CAM's by our DFT code. DD-RSH-CAM's share of exact exchange falls from 100% at short range to 22% at long range, which is the inverse of the crystal's electronic permittivity, and is half way between at 0.3 Å. Where a band edge is made of d levels whose shell isn't full, DD-RSH-CAM's gap can be far too wide: by 1 to 3 eV in the monoxides from MnO to NiO (Liu et al., 2020, J. Phys.: Condens. Matter 32, 015502). In our tests it is 0.7 eV too wide in TiO₂, whose shell is empty, and in LiCoO₂, whose cobalt has no moment, it is 6.5 eV where HSE06 gives 4.2.", "The study in r²SCAN has these doubts. A hole traps itself beside it by 0.71 eV, and in the perfect crystal by 0.69 eV, so the defect hardly binds it, and the energy and levels at a charge of 0 aren't counted. The hybrid ran only on its structures, so a level beside a charge of 0 isn't settled here either.", "As the Fermi level rises through the gap, the defect's charge seems to go from +1 to −1. (+1/−1) isn't settled, and came out 1.66 eV above the valence-band top and 3.04 eV below the conduction-band bottom. It takes more than one electron at once (negative U), and there the charge 0 lies 0.19 eV higher.", "Counting from the valence-band top, the study from r²SCAN's energies, in HSE06's gap of 3.7 eV, has (+1/0) at 0.69 eV; (0/−1) at 0.71 eV. That puts (+1/0) 3.04 eV and (0/−1) 3.02 eV below HSE06's conduction-band bottom. That study's energy at a charge of 0 isn't plain r²SCAN's, whose self-interaction tends to spread a carrier. The trapped hole's energy is taken from its orbital, as calculated in the same structure without that carrier. Not all of that study's levels are settled.", "At a charge of −1, it has 6 O at 2.03 to 2.06 Å, where Mo had 6 O at 1.95 Å. At a charge of +1, it has 6 O at 1.89 to 2.21 Å, where Mo had 6 O at 1.95 Å, and lies 0.4 Å off the site, and 2 O atoms have moved 0.6 to 0.7 Å off their sites, and two O have formed a bond of 1.52 Å.", "With self-interaction taken out, the study in r²SCAN traps a hole 0.71 eV from the valence-band top, at a charge of 0. Methods can differ by half an eV or more on such a carrier, even on one structure."]}, "run_times": {"this_property": ["Our DFT code, r²SCAN DFPT permittivity and Born charges with their ground state (19 atoms, 54 k-points, further k-points of its own for the field's response): 15 s on 16 vCPUs (AMD EPYC).", "Our DFT code, RPA@r²SCAN dielectric matrix at one q-point with its ground state (19 atoms, 4 k-points, 1,268 empty bands, 150 eV screening cutoff): 34 s on 16 vCPUs (AMD EPYC).", "Our DFT code, DD-RSH-CAM single point (19 atoms, 54 k-points): 88 s on 16 vCPUs (AMD EPYC).", "Our DFT code, DD-RSH-CAM's screened stand-in single point with band energies (19 atoms, 54 k-points, bands at 2 k-points): 2.5 min on 16 vCPUs (AMD EPYC).", "Our DFT code, r²SCAN single point (19 atoms, 54 k-points): 9 s on 4 vCPUs (Intel Xeon 6975P-C).", "Our DFT code, HSE06 single point with band energies (19 atoms, 54 k-points, bands at 2 k-points): 2.5 min on 16 vCPUs (AMD EPYC).", "Our DFT code, r²SCAN single point with band energies (19 atoms, 81 k-points, bands at 4 k-points): 19 s on 4 vCPUs (Intel Xeon Platinum 8488C).", "Our DFT code, r²SCAN DFPT Γ-point phonons, permittivity and Born charges with their ground state (19 atoms, 54 k-points, further k-points of its own for the field's response): 2.0 min on 4 vCPUs (Intel Xeon 6975P-C).", "pydefect, finite-size charge corrections, 14 runs: 2 to 3 s each on 4 vCPUs (AMD EPYC), summing to 34 s.", "Its runs, timed or not, include those on the perfect crystal, and the semilocal search for the defect's structures."]}}